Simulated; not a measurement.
{"formula": "Co3O2F4", "space_group": "C2/m", "property": "magnetic ground state among collinear orders", "method": {"name": "r²SCAN+U (U = 2.3 eV on Co)", "program": "dft", "known_error": "On oxides and halides with a U in our tests, it told rightly whether a magnet has a net moment or is an antiferromagnet in 158 of 184, missed measured ordered moments by 0.3 μB on average, and gave an order to 10 of 11 that really have none. Its competing phases and elements may have used any of our builds. Put on one zero, their energies agreed within 0.13 meV per atom in nine of ten, but about one magnetic run in fifty ended in another state."}, "notes": ["The moments are spins alone, and a site's is that within a sphere whose radius is about 0.4 of its atom's shortest bond.", "A label such as Co1 counts that element's sites, in the structure's order.", "In our tests on five chlorides and bromides, the gap in r²SCAN with a U was up to 1.5 eV too narrow. We have tested no fluoride, whose gap may be several eV too narrow."], "caution": "Some of these results are doubtful; see the notes after them.", "structure": {"cell": {"a": 6.212, "b": 6.748, "c": 9.321, "beta": 89.95}, "sites": [["Co", "2a", 0, 0, 0], ["Co", "2d", 0, 0.5, 0.5], ["Co", "4i", -0.002, 0, 0.3418], ["Co", "4i", 0.4655, 0, 0.8333], ["O", "4i", 0.1867, 0, 0.8305], ["O", "4i", 0.2058, 0, 0.4994], ["F", "4g", 0, 0.3061, 0], ["F", "4i", 0.2193, 0, 0.1696], ["F", "8j", 0.0041, 0.3026, 0.3295]], "relaxed_in": "r²SCAN+U (U = 2.3 eV on Co)", "starting_structure": "a calculated one from the Materials Project"}, "values": {"magnetic_order": "ferrimagnetic", "kind_of_order_is_decided_in_this_method": false, "net_moment_μB_per_formula_unit": 1.0, "magnetisation_T": 0.12, "list_of_orders": [{"order": "the ground state's order (spins opposed in none of the Co2–Co4 pairs at 3.11 Å, none of the Co1–Co3 pairs at 3.19 Å, all of the Co1–Co4 pairs at 3.28 Å, all of the Co2–Co3 pairs at 3.43 Å, all at 3.45 Å and all of the Co3–Co4 pairs at 3.71 Å)", "energy_meV_per_magnetic_atom": -117}, {"order": "spins opposed in none of the Co2–Co4 pairs at 3.11 Å, all of the Co1–Co3 pairs at 3.19 Å, none of the Co1–Co4 pairs at 3.28 Å, all of the Co2–Co3 pairs at 3.43 Å, all at 3.45 Å and all of the Co3–Co4 pairs at 3.71 Å", "energy_meV_per_magnetic_atom": -73}, {"order": "spins opposed in all of the Co2–Co4 pairs at 3.11 Å, none of the Co1–Co3 pairs at 3.19 Å, all of the Co1–Co4 pairs at 3.28 Å, none of the Co2–Co3 pairs at 3.43 Å, none at 3.45 Å and all of the Co3–Co4 pairs at 3.71 Å", "energy_meV_per_magnetic_atom": -59}, {"order": "parallel spins", "energy_meV_per_magnetic_atom": 0}]}, "ground_state": {"method": "r²SCAN+U", "program": "dft", "energy_above_hull_meV_per_atom": 97}, "notes_on_the_results": {"notes": ["By their coarse meshes of k-points, the list's energies can be several meV off.", "Another structure of this formula, one from the Materials Project in space group Pmn2_1, lies 18 meV per atom below the crystal.", "Spins are parallel out to 3.19 Å, and opposed in all of the Co1–Co4 pairs at 3.28 Å and in all of the Co3–Co4 pairs at 3.31 Å.", "This is the lowest state found from 46 collinear starts. The list's distances and energies, per Co, are from rougher runs with fewer k-points, on one structure close to the final one. With the two compared states relaxed and with the full k-points, this state lies 76 meV per Co below parallel spins. The list leaves out further states, from −32 up.", "The electrons with a U may settle in several states, and this is the lowest that a search found in this cell. A run that starts from free atoms' orbitals, with high parallel spins, ends instead in another insulating state. That lies 22 meV per atom above the lowest state that a search of the orbitals finds, with both on a starting guess that a learned potential had relaxed and DFT hadn't."]}}